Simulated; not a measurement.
{"formula": "Mn2RhS4", "space_group": "P4_122", "property": "relaxed structure and formation energy", "method": {"name": "r²SCAN", "program": "dft", "known_error": "On compounds other than oxides and halides in our tests, it missed measured formation enthalpies by 0.06 eV per atom and volumes by 1.6% on average. Its competing phases and elements may have used any of our builds. Put on one zero, their energies agreed within 0.13 meV per atom in nine of ten, but about one magnetic run in fifty ended in another state."}, "notes": ["A learned potential took the relaxation's first steps, and DFT finished it. No distortion of lower symmetry was looked for, except any that an order of spins or orbitals brings, so the crystal may be unstable against one.", "The hull is built from a list of measured and predicted phases of these elements, in the same method. Most of those were relaxed by a learned potential and then loosely by DFT, which in a few left the potential's cell as it was.", "In our tests the cohesive energies of 22 transition metals missed by 0.4 eV per atom on average, and a compound carries its elements' errors in proportion.", "A label such as Mn1 counts that element's sites, in the structure's order.", "Its gap is called direct or indirect in the zone of the magnetic cell, which is twice as large as the crystal's primitive cell and folds its bands.", "r²SCAN can choose the wrong magnetic order, or give one to a crystal that really has none."], "caution": "Some of these results are doubtful; see the notes after them.", "values": {"formation_energy_eV_per_atom": -0.854, "energy_above_hull_meV_per_atom": 30, "cohesive_energy_eV_per_atom": 4.24, "band_gap_eV": 0.32, "gap_is_direct": false, "least_direct_gap_eV": 0.46, "density_g_per_cm3": 4.43, "volume_Å3_per_atom": 18.27, "magnetic_order": "antiferromagnetic", "kind_of_order_is_decided_in_this_method": false, "net_moment_μB_per_formula_unit": 0.0, "dimensions_of_bonding": 3, "is_polar": false, "nearest_neighbours_Å": {"Mn–S": 2.36, "Rh–S": 2.37}, "neighbours": {"Mn1": "6 S (2 at 2.41, 2 at 2.47 and 2 at 2.48 Å) [MnS₆ octahedron, angles 83 to 97°]", "Mn2": "4 S (2 at 2.36 and 2 at 2.37 Å) [MnS₄ tetrahedron]", "Rh": "6 S (2 at 2.37, 2 at 2.38 and 2 at 2.40 Å) [RhS₆ octahedron, angles 83 to 96°]", "S1": "3 Mn (1 at 2.37, 1 at 2.41 and 1 at 2.48 Å) and 1 Rh at 2.40 Å", "S2": "2 Mn at 2.36 and 2.47 Å and 2 Rh at 2.37 and 2.38 Å"}, "shortest_distances_of_other_pairs_Å": {"Mn–Mn": 3.53, "Mn–Rh": 3.56, "Rh–Rh": 3.56}, "lowest_mixture_of_other_formulas": [{"formula": "MnS", "space_group": "F-43m", "share_of_atoms": 0.571, "formation_energy_eV_per_atom": -1.12, "structure_is_from": "the Materials Project"}, {"formula": "RhS2", "space_group": "Pnma", "share_of_atoms": 0.429, "formation_energy_eV_per_atom": -0.568, "structure_is_by_analogy": true}], "energy_above_that_mixture_meV_per_atom": 30}, "structure": {"cell": {"a": 7.167, "c": 9.957}, "sites": [["Mn", "4a", 0, 0.2474, 0], ["Mn", "4c", 0.2566, 0.2566, 0.375], ["Rh", "4b", 0.5, 0.2485, 0], ["S", "8d", 0.0177, 0.2577, 0.7586], ["S", "8d", 0.2579, 0.4747, 0.9876]], "relaxed_in": "r²SCAN", "before_relaxation": {"source": "a calculated one from the Alexandria database", "space_group": "P4_122", "cell": {"a": 7.034, "c": 9.964}, "sites": [["Mn", "4a", 0, 0.2444, 0], ["Mn", "4c", 0.2559, 0.2559, 0.375], ["Rh", "4b", 0.5, 0.2422, 0], ["S", "8d", 0.0161, 0.2458, 0.763], ["S", "8d", 0.2469, 0.4679, 0.9889]]}}, "notes_on_the_results": {"notes": ["Through its 6 S, Mn1 shares edges with 2 Mn and 4 Rh, and corners with 6 Mn (Mn–S–Mn 120 to 122°). Through its 4 S, Mn2 shares corners with 6 Mn (Mn–S–Mn 120 to 122°) and 6 Rh. Through its 6 S, Rh shares edges with 4 Mn and 2 Rh, and corners with 6 Mn.", "The formation energy is relative to antiferromagnetic δ-Mn (lower in r²SCAN than its usual form), fcc Rh and orthorhombic S₈.", "The MnS in the mixture lies 45 meV per atom below its usual form, which is in space group Fm-3m (COD 9008675).", "Another structure of this formula, one built by analogy with a form of Ni₂RhS₄, in space group Imma, lies 1 meV per atom above the crystal, which counts as a tie, and has nearly the same volume.", "The magnetic order is undecided, since the lowest states are too close to rank with confidence.", "In its magnetic order, a distortion shifts atoms by up to 0.10 Å, which is averaged out in the structure that is given. Before that averaging, Mn1 has 6 S at 2.38 to 2.55 Å; Mn2 has 4 S at 2.34 to 2.40 Å.", "Without a U, the gap in r²SCAN of a compound with moments on an open d shell can be several times too narrow."]}, "run_times": {"relaxation_and_ground_state": ["The learned potential PET-OMat, first guess at the structure, which DFT may not use (28 atoms): 9 s on 4 vCPUs (AMD EPYC).", "r²SCAN single point (28 atoms, 36 k-points, spin-polarised): 76 s on 4 vCPUs (Intel Xeon).", "r²SCAN single point, 38 runs (spin-polarised): from 15 s to 61 s (both of those: 56 atoms, 32 k-points, light settings) on 16 vCPUs, summing to 19 min.", "r²SCAN relaxation, 4 runs (spin-polarised): from 53 s (28 atoms, 96 k-points, 6 steps) to 2.4 min (28 atoms, 72 k-points, 9 steps) on 16 vCPUs, summing to 6.4 min.", "r²SCAN single point with band energies, 3 runs (56 atoms, 96 k-points, spin-polarised): from 2.6 min (bands at 38 k-points) to 5.0 min (bands at 35 k-points) on 16 vCPUs, summing to 11 min.", "Together these used 9.9 vCPU-hours."]}}